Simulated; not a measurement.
{"formula": "ZnMn(SeO4)2", "space_group": "I-4m2", "property": "refractive index and optical absorption", "method": {"name": "r²SCAN+U by independent particles, moved to HSE06's gap, without excitons, local fields, phonons or spin–orbit coupling", "program": "dft", "known_error": "We have no test on magnets, and in our tests on 54 other crystals with direct gaps over 1.2 eV, it missed the refractive index measured below the gap by 3% on average."}, "notes": ["In a magnet one shift for all transitions is crude, and those within an ion's own shell, which colour many such crystals, are missing.", "The onsets share the error of HSE06's gap. In our tests on eight chalcogenides of divalent manganese, HSE06 missed the measured gap by 0.3 eV on average, and was about 1 eV too narrow in the one oxide.", "The remaining notes are on the crystal's structure and ground state.", "In our tests on oxides of divalent Mn or Ni, the gap in r²SCAN with a U was mostly too narrow, by up to 1.8 eV.", "r²SCAN+U can choose the wrong magnetic order, or give one to a crystal that really has none."], "caution": "Some of these results are doubtful; see the notes after them.", "structure": {"cell": {"a": 6.844, "c": 6.066}, "sites": [["Zn", "2a", 0, 0, 0], ["Mn", "2c", 0, 0.5, 0.25], ["Se", "2b", 0, 0, 0.5], ["Se", "2d", 0, 0.5, 0.75], ["O", "8i", 0.1837, 0, 0.6757], ["O", "8i", 0.314, 0, 0.077]], "relaxed_in": "r²SCAN+U (U = 1.7 eV on Mn)", "starting_structure": "a calculated one from the Alexandria database"}, "values": {"refractive_index_at_long_wavelengths": 1.88, "electronic_permittivity": 3.52, "refractive_index_at_589_nm": 1.91, "refractive_index_at_589_nm_by_polarisation": {"across c": 1.87, "along c": 1.98}, "birefringence_at_long_wavelengths": 0.11, "birefringence_at_589_nm": 0.114, "abbe_number": 37, "onset_of_direct_absorption_at_1_per_μm_eV": 4.55, "onset_above_band_gap_eV": 1.04, "onset_of_direct_absorption_at_10_per_μm_eV": 5.3, "direct_absorption_at_589_nm_per_μm": 0, "efficiency_of_an_ideal_solar_cell_0.5_μm_thick_by_direct_absorption_percent": 0.1}, "ground_state": {"method": "r²SCAN+U", "program": "dft", "energy_above_hull_meV_per_atom": 118, "magnetic_order": "antiferromagnetic"}, "notes_on_the_results": {"notes": ["Every transition is moved up by 1.08 eV, which makes the least direct gap 3.52 eV, as in HSE06. That is also its band gap, to within 0.02 eV.", "The transition across r²SCAN+U's least direct gap is forbidden or nearly so: its Kane energy 2|p|²/m is under 0.01 eV. The first transition at that point whose mean Kane energy is 1 eV or more lies 1.61 eV higher.", "Direct absorption that is under 1 per μm, but can still matter in a thick piece, begins at the least direct gap of 3.52 eV.", "Some polarisation reaches 1 per μm at 4.42 eV, and at 4.75 eV all of them do, a spread of 0.34 eV. By axis, it is first reached at 4.43 eV across c and 4.75 eV along c.", "Up to 11 eV, the mean ε₂, smoothed by 0.1 eV, has peaks of 2.3 at 6.1 eV, 2.3 at 7.0 eV, 3.7 at 8.8 eV and 3.8 at 9.9 eV.", "The order of its spins splits polarisations that the given structure makes alike, so the spread of the onsets is unsure, and the birefringence may owe something to that order."]}, "run_times": {"this_property": ["HSE06 single point (24 atoms, 32 k-points, spin-polarised): 42 s on 16 vCPUs (AMD EPYC).", "r²SCAN+U single point with independent-particle optics (24 atoms, 128 k-points, 32-point k-mesh for the optics, 182 bands, k·p interpolation between the k-points, spin-polarised): 68 s on 16 vCPUs (AMD EPYC).", "r²SCAN+U single point with independent-particle optics (24 atoms, 128 k-points, 1 k-point for the optics, 43 empty bands, spin-polarised): 58 s on 16 vCPUs (AMD EPYC).", "Together these used 45 vCPU-minutes."]}}